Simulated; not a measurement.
{"formula": "Np3Rh4P4", "space_group": "Immm", "property": "relaxed structure and formation energy", "method": {"name": "r²SCAN", "program": "dft", "known_error": "On compounds of Pa to Cm in our tests, with or without rVV10, it missed over 50 measured formation enthalpies by 0.07 to 0.08 eV per atom and 147 volumes by 2.2% on average."}, "notes": ["A learned potential took the relaxation's first steps, and DFT finished it. No distortion of lower symmetry was looked for, except any that an order of spins or orbitals brings, so the crystal may be unstable against one.", "The values with spin–orbit coupling rest on a further run, with no atom moved and the spins started along c. All the others leave it out. With Pa to Cm we haven't tested the coupling's effect on the formation energy against measurement, and it can differ much between functionals and between programs.", "The hull is built from a list of measured and predicted phases of these elements, in the same method. Most of those were relaxed by a learned potential and then loosely by DFT, which in a few left the potential's cell as it was.", "In our tests the cohesive energies of 22 transition metals missed by 0.4 eV per atom on average, and a compound carries its elements' errors in proportion.", "In our tests the cohesive energies of Th to Cm missed by up to 1 eV per atom.", "The states at the Fermi level are averaged over about 0.1 eV.", "A label such as Np1 counts that element's sites, in the structure's order.", "Our list of phases has no other structure of this formula, so none was compared.", "A partly filled 5f shell has several states in r²SCAN, and a calculation can end in one that is up to 0.1 eV per atom above the lowest, with another gap and another ranking of the magnetic orders. In our tests, r²SCAN's volumes for metals with moments on uranium, plutonium or americium ran from 6% too small to 15% too large.", "The moments on neptunium are the spins alone, without the orbital moment, which opposes the spin and is usually as large or larger. The real moments on neptunium, and their order, may be quite different, and in many such metals they vanish.", "Neptunium has no stable isotope, so this crystal is radioactive.", "DFT can miss strong correlation in the 5f bands of neptunium, so the real states at the Fermi level may be quite different.", "r²SCAN can give a metal moments that are too large, or that the real one lacks, and can choose the wrong order."], "caution": "Some of these results are doubtful; see the notes after them.", "values": {"formation_energy_eV_per_atom": -1.141, "energy_above_hull_meV_per_atom": 37, "cohesive_energy_eV_per_atom": 5.54, "band_gap_eV": 0.0, "states_at_fermi_level_per_eV_per_atom": 0.54, "unenhanced_sommerfeld_coefficient_mJ_per_K2_per_mol_of_atoms": 1.28, "density_g_per_cm3": 11.14, "volume_Å3_per_atom": 16.89, "magnetic_order": "ferrimagnetic", "kind_of_order_is_decided_in_this_method": true, "net_moment_μB_per_formula_unit": 3.87, "formation_energy_with_spin_orbit_eV_per_atom": -1.125, "band_gap_with_spin_orbit_eV": 0.0, "states_at_fermi_level_with_spin_orbit_per_eV_per_atom": 0.64, "dimensions_of_bonding": 3, "is_polar": false, "nearest_neighbours_Å": {"Rh–P": 2.45, "Np–P": 2.78}, "neighbours": {"Np1": "6 P (4 at 2.78 and 2 at 2.89 Å) and 8 Rh at 3.40 Å [NpP₆ octahedron]", "Np2": "6 P (2 at 2.96 and 4 at 2.97 Å), 6 Rh (4 at 3.01 and 2 at 3.05 Å) and 1 Np at 3.15 Å [distorted NpP₆ trigonal prism; 2 more P at 3.76 Å]", "Rh": "4 P (1 at 2.45, 2 at 2.47 and 1 at 2.54 Å), 3 Rh (1 at 2.80 and 2 at 2.83 Å) and 5 Np (2 at 3.01, 1 at 3.05 and 2 at 3.40 Å) [RhP₄ tetrahedron]", "P1": "2 Rh at 2.45 Å (154° apart) and 6 Np (2 at 2.78 and 4 at 2.97 Å)", "P2": "6 Rh (4 at 2.47 and 2 at 2.54 Å) and 3 Np (1 at 2.89 and 2 at 2.96 Å)"}, "lowest_mixture_of_other_formulas": [{"formula": "Np6Rh20P13", "space_group": "P-3", "share_of_atoms": 0.506, "formation_energy_eV_per_atom": -1.063, "structure_is_by_analogy": true}, {"formula": "NpP", "space_group": "Fm-3m", "share_of_atoms": 0.286, "formation_energy_eV_per_atom": -1.476, "structure_is_from": "the Materials Project"}, {"formula": "NpRh2P", "space_group": "Cmcm", "share_of_atoms": 0.208, "formation_energy_eV_per_atom": -1.046, "structure_is_by_analogy": true}], "energy_above_that_mixture_meV_per_atom": 37}, "structure": {"cell": {"a": 3.953, "b": 7.051, "c": 13.335}, "sites": [["Np", "2a", 0, 0, 0], ["Np", "4j", 0.5, 0, 0.382], ["Rh", "8l", 0, 0.3013, 0.3211], ["P", "4h", 0, 0.2225, 0.5], ["P", "4i", 0, 0, 0.2168]], "relaxed_in": "r²SCAN", "before_relaxation": {"source": "a calculated one from the Open Quantum Materials Database", "left_out_as_compressed": true, "compared_with": "the relaxed cell, which is over 3% larger"}}, "notes_on_the_results": {"notes": ["Through its 6 P, Np1 shares edges with 6 Np and 8 Rh, and corners with 12 Np (Np–P–Np 138 to 148°) and 4 Rh. Through its 6 P, Np2 shares faces with 3 Np, edges with 4 Np and 6 Rh, and corners with 6 Np (Np–P–Np 138 to 148°) and 8 Rh. Through its 4 P, Rh shares edges with 5 Np and 3 Rh, and corners with 5 Np and 10 Rh (Rh–P–Rh 106 to 156°).", "The formation energy is relative to α-Np, fcc Rh and black P (measured enthalpies usually start from red P or else from white P, which lies higher).", "A distortion to a lower symmetry strains the crystal by up to 1.0% and shifts atoms by up to 0.05 Å, which is averaged out in the structure that is given."]}, "run_times": {"relaxation_and_ground_state": ["The learned potential PET-OMat, first guess at the structure, which DFT may not use (11 atoms): 10 s on 4 vCPUs (AMD EPYC).", "r²SCAN single point, 13 runs (11 atoms, spin-polarised): from 46 s (48 k-points) to 5.1 min (192 k-points, light settings) on 4 vCPUs (Intel Xeon), summing to 33 min.", "r²SCAN single point, 43 runs (spin-polarised): from 37 s (11 atoms, 288 k-points, light settings) to 18 min (22 atoms, 240 k-points) on 16 vCPUs, summing to 2.4 h.", "r²SCAN relaxation, 12 runs (spin-polarised): from 92 s (11 atoms, 240 k-points, 8 steps) to 60 min (22 atoms, 294 k-points, 18 steps) on 16 vCPUs, summing to 3.1 h.", "r²SCAN single point with band energies (11 atoms, 525 k-points, bands at 372 k-points, spin-polarised): 4.5 min on 16 vCPUs (Intel Xeon).", "r²SCAN single point with density of states (11 atoms, 108 k-points, 864-point k-mesh for the density of states, spin-polarised): 78 s on 16 vCPUs (Intel Xeon).", "r²SCAN+SOC single point with density of states (11 atoms, 108 k-points, 864-point k-mesh for the density of states): 8.6 min on 16 vCPUs (Intel Xeon).", "Together these used 93 vCPU-hours."]}}